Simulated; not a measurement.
{"formula": "Fe2Pd8Ag", "space_group": "C2/m", "property": "magnetic ground state among collinear orders", "method": {"name": "r²SCAN", "program": "dft", "known_error": "On metals of V to Ni other than oxides and halides in our tests, it told rightly whether a magnet has a net moment or is an antiferromagnet in 82 of 96, made strong magnets' net moments 14% too large on average, and gave moments to 13 of 22 that have no magnetic order. Its competing phases and elements may have used any of our builds. Put on one zero, their energies agreed within 0.13 meV per atom in nine of ten, but about one magnetic run in fifty ended in another state."}, "notes": ["The moments are spins alone, and a site's is that within a sphere whose radius is about 0.4 of its atom's shortest bond.", "A label such as Pd1 counts that element's sites, in the structure's order.", "Moments that are too large can reverse the polarisation's sign, as they do in iron.", "r²SCAN puts the magnetic metals Cr, Fe and Co too low in energy beside many of their compounds, so one that has been made can seem unstable, most of all where that element is among its competing phases.", "In our tests r²SCAN made most magnetic metals' net moments too large, a few by over half. A weak moment can be several times too large, and even a large one may not be real."], "caution": "Some of these results are doubtful; see the notes after them.", "structure": {"cell": {"a": 13.851, "b": 3.942, "c": 6.235, "beta": 107.12}, "sites": [["Fe", "4i", 0.2756, 0, 0.3474], ["Pd", "4i", 0.1015, 0, 0.4666], ["Pd", "4i", 0.1824, 0, 0.9174], ["Pd", "4i", 0.3526, 0, 0.7911], ["Pd", "4i", 0.4533, 0, 0.2754], ["Ag", "2a", 0, 0, 0]], "relaxed_in": "r²SCAN", "starting_structure": "a calculated one from the Alexandria database"}, "values": {"magnetic_order": "ferromagnetic", "kind_of_order_is_decided_in_this_method": true, "net_moment_μB_per_formula_unit": 9.05, "magnetisation_T": 0.65, "site_moments_μB": {"Fe": 3.53, "Pd1": 0.3, "Pd2": 0.28, "Pd3": 0.29, "Pd4": 0.24}, "spin_polarisation_at_fermi_level_percent": -65, "list_of_orders": [{"order": "parallel spins", "energy_meV_per_magnetic_atom": 0}, {"order": "spins opposed in none of the Fe–Fe pairs at 2.97 Å, none at 4.62 Å and all at 5.94 Å", "energy_meV_per_magnetic_atom": 5.5}, {"order": "spins opposed in none of the Fe–Fe pairs at 2.97 Å, half at 4.62 Å and all at 5.94 Å", "energy_meV_per_magnetic_atom": 24}, {"order": "spins opposed in none of the Fe–Fe pairs at 2.97 Å, all at 4.62 Å and none at 5.94 Å", "energy_meV_per_magnetic_atom": 38}, {"order": "spins opposed in all of the Fe–Fe pairs at 2.97 Å, none at 4.62 Å and all at 5.94 Å", "energy_meV_per_magnetic_atom": 62}]}, "ground_state": {"method": "r²SCAN", "program": "dft", "energy_above_hull_meV_per_atom": 20}, "notes_on_the_results": {"notes": ["By their coarse meshes of k-points, the list's energies can be several meV off.", "The polarisation is averaged over about 0.1 eV, and is negative since it favours the minority spin.", "This is the lowest state found from 15 collinear starts. The list's distances and energies, per Fe, are from rougher runs with fewer k-points, on the structure relaxed from parallel spins. With the two compared states relaxed and with the full k-points, the best other state lies 4.1 meV per Fe higher. The list leaves out further states, from +44 up."]}}